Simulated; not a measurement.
{"formula": "BaNi2Ga9", "space_group": "P6/mmm", "property": "optical response and colour of a metal", "method": {"name": "r²SCAN", "program": "dft", "known_error": "In our tests on 21 metals, its reflectance near 633 nm missed the measured one by 4 percentage points in the median, but by 19 to 28 in copper, TiN and AuAl₂, and in an earlier test by 38 in VN."}, "notes": ["The spectrum is that of independent particles, without local fields or spin–orbit coupling. The free electrons' damping isn't calculated, but taken as 0.1 eV. The transitions between bands are smeared by 0.1 eV, and their lifetimes, which would smooth peaks and dips, are left out.", "A reflectance is a flat surface's at normal incidence, and the colour is that of its mirror reflection in daylight. They and ε are means over polarisations. The film is free-standing and has that mean ε, and the sunlight is AM1.5G. The sphere is far smaller than the wavelength, and a value for a range is a mean over photon energy.", "The lowest plasmon is taken as the first energy at which ε₁ rises through zero with an ε₂ under 2, or under 5 if that zero is sharp. The strongest peak of energy loss can lie far higher. Over 8 eV ε₁ often grazes zero, so the plasmon can be many eV wide, and another zero could have counted. Its energy hasn't been tested against measurement."], "values": {"unscreened_plasma_energy_of_free_electrons_eV": 4.16, "least_unscreened_plasma_energy_over_polarisations_eV": 4.03, "polarisation_of_plasmon_and_onset": "none, as they are those of the mean ε", "lowest_plasmon_eV": 13.27, "interband_onset_eV": null, "reflectance_percent": {"450 nm": 68, "550 nm": 69, "633 nm": 67, "650 nm": 68}, "permittivity_at_633_nm": {"ε1": -12, "ε2": 33}, "interband_ε2": {"0.5 eV": 78, "0.75 eV": 52, "1 eV": 44, "1.25 eV": 52, "1.5 eV": 57, "2 eV": 32, "3 eV": 15, "5 eV": 6.8}, "plasmonic_quality_−ε1/ε2_at_633_nm": 0.37, "colour_CIELAB": {"L*": 86, "a*": -1, "b*": 1, "C*": 1}, "sunlight_absorbed_by_an_opaque_piece_percent": 32, "daylight_through_a_10_nm_film_percent": 14, "width_of_hyperbolic_range_eV": 0.0, "absorption_of_a_small_sphere_in_water_um2_per_um3": {"400 to 700 nm": 10, "700 to 1350 nm": 2.8}, "mean_interband_ε2_from_800_to_2500_nm": 53}, "structure": {"cell": {"a": 7.902, "c": 3.992}, "sites": [["Ba", "1a", 0, 0, 0], ["Ni", "2c", "1/3", "2/3", 0], ["Ga", "3f", 0.5, 0, 0], ["Ga", "6m", 0.2109, 0.4218, 0.5]], "relaxed_in": "r²SCAN", "starting_structure": "a calculated one from the Alexandria database"}, "ground_state": {"method": "r²SCAN", "program": "dft", "energy_above_hull_meV_per_atom": 73, "magnetic_order": "none"}, "notes_on_the_results": {"notes": ["The free electrons' plasma energy is 4.16 eV (4.0 across c and 4.4 along c). The mean ε₁ first rises through zero at 0.88 eV, but with an ε₂ of 46 that is too damped to count as a plasmon. The lowest zero that is sharp, or has little loss, is the plasmon at 13.27 eV.", "Up to 8 eV, the mean ε₂ of the transitions between bands has a local peak of 56 at 1.4 eV. It is already over 1 at 0.3 eV, the lowest energy that is looked at, so no onset is given. A clear window, in which it stays under 1 just above the plasmon, is looked for only where the plasmon lies under 5 eV.", "At 633 nm, by axis, ε is −18 + 36i across c and −0.52 + 26i along c. Depending on the polarisation, it reflects 72% across c and 58% along c, a contrast of 14 points.", "The absorption of a small sphere of it in water has no strong, clear peak between 0.5 and 5 eV, but rises to 67 μm² per μm³ by 5 eV. The sphere's plasmon needs ε₁ near −3.5 and a small ε₂.", "From 1.41 eV to 1.51 eV, ε₁ is negative for one polarisation and positive for another, and that is the widest of several such stretches. But to count as hyperbolic it has to be larger in size than ε₂ in both, and no such range is 0.05 eV wide. Within that stretch it comes nearest at 1.46 eV, where ε is 5.1 + 63i across c and −4.1 + 45i along c."]}, "run_times": {"this_property": ["r²SCAN single point with independent-particle optics (12 atoms, 396 k-points, 164 bands, k·p interpolation between the k-points): 1.7 min on 4 vCPUs (AMD EPYC)."]}}